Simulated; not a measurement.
{"series": "Scattering at the faces of Al2Sc (C15), flat and bare", "what_changes": "the face", "about": "These values are gathered from the members' own records, and the series may have further members that aren't given here. A pair of members is compared in the methods that have both. The methods disagree on it if two put it in opposite orders, each by more than any stated margin, and it's otherwise too close to tell if one is within that margin. Signs are counted likewise. A percentage is null where the mean size is within the margin. Agreement between methods doesn't show that they're right.", "quantities": [{"quantity": "drift_lost", "methods_and_checks": ["Plane-wave PAW DFT in the DFT code gave the probabilities with which the face reflects each Bloch state at the Fermi level of a half-infinite crystal into each other one. Boltzmann's equation then gave what that costs a current along the face, with the crystal's own band velocities and one mean free path for all states. Nothing is fitted. Each face is flat, and was relaxed in r²SCAN in its smallest repeat. All methods share those structures. Faces and their endings were chosen by their geometry, and not by their energies. drift_lost is 0 for a face that keeps every electron's velocity along it, and 1 for a diffuse one, and it passes 1 where electrons are turned back. One minus it is the specularity that gives a thick film the same resistivity under Fuchs' boundary condition on this crystal's own Fermi surface. That isn't the one that the free-electron formula would fit, nor the share that keeps its wavevector. The added resistivity times the thickness is for one such face on a film that is much thicker than the mean free path, and doesn't depend on that path. Both are means over the current's directions in the face, unless one is named. A point defect's cross-section is the rise in drift_lost over the flat bare face's, times the area for each defect. The atoms are frozen. Left out are roughness on scales beyond the cell, any conduction by surface states or by a covering layer itself, collisions while an electron lingers at the face, and a thin film's own quantised bands. This method missed its lab check. The main method differed from 14 measured rises in resistivity of thin single-crystal films, of 6 elemental metals, by a factor of 1.8 on average (all too low), with a guessed roughness or cover and the other face diffuse. In the one magnet it was over fourfold too low. It differed from 12 measured effects of covering or roughening a face by a factor of 2.0 on average, and on differences between one metal's covers did hardly better than predicting none. Nearly all of those measurements are from one laboratory. No compound has a firm check. Earlier calculations of scattering at faces missed too. For adsorbates in eight small cells, a cutoff of 570 eV, a thicker slab and a denser self-consistent mesh each moved drift_lost by at most 1.5%, four times the summed k-points by at most 3% (but one bare face's by 7%), and a deeper and finer relaxation by at most 6%. Cells 1.5 times as wide moved it by at most 3% for four rough faces and by +13% for an oxidised one, and raised four lone adsorbates' cross-sections by 0 to 23%. A smearing of 0.2 eV can itself change a face's reflections. Quantum wave packets, in tight-binding models fitted to DFT, were run on wide unrelaxed films 4 to 10 nm thick, with a lifetime of 15 fs. Their rise over the bulk's resistivity was the following multiple of this model's for the same finite film: 1.07 to 1.4 for rough Cu(111) and Cu(100), 1.4 to 1.6 for rough Rh(111), 1.6 to 2.4 for rough Mo(100), 0.8 to 0.9 for flat Cu(111), 1.2 to 1.3 for flat Rh(111), and 1.6 to 1.9 for flat Mo(100). On flat Cu(100) they gave a rise of 2 to 4%, where this model gives under 0.5%."], "members": [{"member": "Al2Sc(111), ending in Al that lies 1.64 Å above the next layer, of Sc", "r²SCAN": 0.507, "PBEsol": 0.498, "LAK": 0.52}, {"member": "Al2Sc(100), ending in Al", "r²SCAN": 0.393, "PBEsol": 0.362, "LAK": 0.407}], "agreement": {"margin": 0.02, "all methods": {"on_each_member's_sign": {"agree": 2, "disagree": 0}, "on_each_pair's_order": {"agree": 1, "disagree": 0}}, "PBEsol against r²SCAN": {"on_each_member's_sign": {"agree": 2, "disagree": 0}, "on_each_pair's_order": {"agree": 1, "disagree": 0}, "mean_difference": -0.02, "mean_absolute_difference_as_percent_of_the_mean_size": 4.4, "mean_absolute_difference_in_changes_between_members_as_percent_of_their_mean_size": 19.3}, "LAK against r²SCAN": {"on_each_member's_sign": {"agree": 2, "disagree": 0}, "on_each_pair's_order": {"agree": 1, "disagree": 0}, "mean_difference": 0.0135, "mean_absolute_difference_as_percent_of_the_mean_size": 3.0, "mean_absolute_difference_in_changes_between_members_as_percent_of_their_mean_size": 0.9}}}, {"quantity": "one face's added resistivity times the film's thickness, in µΩ cm nm", "methods_and_checks": ["Plane-wave PAW DFT in the DFT code gave the probabilities with which the face reflects each Bloch state at the Fermi level of a half-infinite crystal into each other one. Boltzmann's equation then gave what that costs a current along the face, with the crystal's own band velocities and one mean free path for all states. Nothing is fitted. Each face is flat, and was relaxed in r²SCAN in its smallest repeat. All methods share those structures. Faces and their endings were chosen by their geometry, and not by their energies. drift_lost is 0 for a face that keeps every electron's velocity along it, and 1 for a diffuse one, and it passes 1 where electrons are turned back. One minus it is the specularity that gives a thick film the same resistivity under Fuchs' boundary condition on this crystal's own Fermi surface. That isn't the one that the free-electron formula would fit, nor the share that keeps its wavevector. The added resistivity times the thickness is for one such face on a film that is much thicker than the mean free path, and doesn't depend on that path. Both are means over the current's directions in the face, unless one is named. A point defect's cross-section is the rise in drift_lost over the flat bare face's, times the area for each defect. The atoms are frozen. Left out are roughness on scales beyond the cell, any conduction by surface states or by a covering layer itself, collisions while an electron lingers at the face, and a thin film's own quantised bands. This method missed its lab check. The main method differed from 14 measured rises in resistivity of thin single-crystal films, of 6 elemental metals, by a factor of 1.8 on average (all too low), with a guessed roughness or cover and the other face diffuse. In the one magnet it was over fourfold too low. It differed from 12 measured effects of covering or roughening a face by a factor of 2.0 on average, and on differences between one metal's covers did hardly better than predicting none. Nearly all of those measurements are from one laboratory. No compound has a firm check. Earlier calculations of scattering at faces missed too. For adsorbates in eight small cells, a cutoff of 570 eV, a thicker slab and a denser self-consistent mesh each moved drift_lost by at most 1.5%, four times the summed k-points by at most 3% (but one bare face's by 7%), and a deeper and finer relaxation by at most 6%. Cells 1.5 times as wide moved it by at most 3% for four rough faces and by +13% for an oxidised one, and raised four lone adsorbates' cross-sections by 0 to 23%. A smearing of 0.2 eV can itself change a face's reflections. Quantum wave packets, in tight-binding models fitted to DFT, were run on wide unrelaxed films 4 to 10 nm thick, with a lifetime of 15 fs. Their rise over the bulk's resistivity was the following multiple of this model's for the same finite film: 1.07 to 1.4 for rough Cu(111) and Cu(100), 1.4 to 1.6 for rough Rh(111), 1.6 to 2.4 for rough Mo(100), 0.8 to 0.9 for flat Cu(111), 1.2 to 1.3 for flat Rh(111), and 1.6 to 1.9 for flat Mo(100). On flat Cu(100) they gave a rise of 2 to 4%, where this model gives under 0.5%."], "members": [{"member": "Al2Sc(111), ending in Al that lies 1.64 Å above the next layer, of Sc", "r²SCAN": 13.37, "PBEsol": 13.28, "LAK": 13.73}, {"member": "Al2Sc(100), ending in Al", "r²SCAN": 9.42, "PBEsol": 8.69, "LAK": 9.71}], "agreement": {"margin": 0.3, "all methods": {"on_each_member's_sign": {"agree": 2, "disagree": 0}, "on_each_pair's_order": {"agree": 1, "disagree": 0}}, "PBEsol against r²SCAN": {"on_each_member's_sign": {"agree": 2, "disagree": 0}, "on_each_pair's_order": {"agree": 1, "disagree": 0}, "mean_difference": -0.41, "mean_absolute_difference_as_percent_of_the_mean_size": 3.6, "mean_absolute_difference_in_changes_between_members_as_percent_of_their_mean_size": 16.2}, "LAK against r²SCAN": {"on_each_member's_sign": {"agree": 2, "disagree": 0}, "on_each_pair's_order": {"agree": 1, "disagree": 0}, "mean_difference": 0.325, "mean_absolute_difference_as_percent_of_the_mean_size": 2.9, "mean_absolute_difference_in_changes_between_members_as_percent_of_their_mean_size": 1.8}}}]}